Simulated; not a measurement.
{"formula": "SrO2", "space_group": "Immm", "property": "electric field gradients and quadrupole couplings", "method": {"name": "r²SCAN", "program": "dft", "known_error": "In our tests on 74 crystals, 83 quadrupole couplings of various elements lay typically 10% from the measured ones, and within 25% four times in five, though small ones can be far off."}, "notes": ["The gradients are for atoms at rest. Vzz is the tensor's principal value of largest size. A coupling is the size of eQVzz/h, for the isotope's tabulated quadrupole moment Q (Stone, IAEA, INDC(NDS)-0833, 2021).", "The remaining notes are on the crystal's structure and ground state.", "The gap in r²SCAN is typically 20 to 30% too narrow, by our tests."], "caution": "Some of these results are doubtful; see the notes after them.", "values": {"sites": {"Sr": {"Vzz_1e21_V_per_m2": -4.19, "asymmetry": 0.88, "isotope": "87Sr", "quadrupole_coupling_size_MHz": 30.9, "highest_NQR_line_MHz": 4.8}, "O": {"Vzz_1e21_V_per_m2": 30.2, "asymmetry": 0.08, "Vzz_axis": "along b (towards a neighbouring O)", "isotope": "17O", "quadrupole_coupling_size_MHz": 18.7, "highest_NQR_line_MHz": 5.61}}}, "structure": {"cell": {"a": 4.235, "b": 4.402, "c": 4.895}, "sites": [["Sr", "2a", 0, 0, 0], ["O", "4h", 0, 0.17, 0.5]], "relaxed_in": "r²SCAN", "starting_structure": "a calculated one from the Alexandria database"}, "ground_state": {"method": "r²SCAN", "program": "dft", "energy_above_hull_meV_per_atom": 23, "magnetic_order": "none"}, "notes_on_the_results": {"notes": ["By Löwdin's projections, O's p orbital along the axis of Vzz holds 1.04 electrons, and the two across it 1.82 each on average. These counts move charge from anions to cations, so they compare only between sites with like neighbours, and to about 0.03 electron. In our tests such counts followed large changes of a gradient, but not always those of about 10%.", "Where the asymmetry is near 1, Vzz's sign and axis say little.", "The remaining notes are on the crystal's structure and ground state.", "The crystal lies 23 meV per atom above another structure of this formula, one from OQMD in space group C2/c.", "Another structure of this formula, a measured one (COD 1010114) in space group I4/mmm, lies 13 meV per atom below the crystal."]}, "run_times": {"this_property": ["r²SCAN single point with electric field gradients (3 atoms, 864 k-points): 4 s on 4 vCPUs (AMD EPYC).", "r²SCAN single point (3 atoms, 864 k-points): 4 s on 4 vCPUs (AMD EPYC).", "Together these used 32 vCPU-seconds."]}}